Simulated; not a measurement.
{"formula": "FeGa4Al", "space_group": "I4/mcm", "property": "magnetic moments under pressure", "method": {"name": "r²SCAN, from cells of slightly less and more volume with the shape and atoms relaxed, at 0 K", "program": "dft", "known_error": "In our tests of r²SCAN on three strongly magnetic metals, the net moment's fall with pressure was within 12% of the measured one in two of them, but three times too small in YFe₂, and in 29 crystals whose d ln m/d ln V was 1 or more, another meta-GGA found no magnetic order in half, and typically differed by a factor of two in the rest."}, "notes": ["The remaining notes are on the crystal's structure and ground state.", "r²SCAN puts the magnetic metals Cr, Fe and Co too low in energy beside many of their compounds, so one that has been made can seem unstable, most of all where that element is among its competing phases.", "r²SCAN can give a metal moments that are too large, or that the real one lacks, and can choose the wrong order."], "values": {"log_moment_slope_with_log_volume": 1.71, "hydrostatic_bulk_modulus_GPa": 87.7}, "structure": {"cell": {"a": 6.287, "c": 9.59}, "sites": [["Fe", "4a", 0, 0, 0.25], ["Ga", "16l", 0.1541, 0.6541, 0.1446], ["Al", "4c", 0, 0, 0]], "relaxed_in": "r²SCAN", "starting_structure": "a calculated one from the Alexandria database"}, "ground_state": {"method": "r²SCAN", "program": "dft", "energy_above_hull_meV_per_atom": 49, "magnetic_order": "ferromagnetic"}, "notes_on_the_results": {"notes": ["With 2% less and more volume (steps of 0.02 in ln V), and the shape and atoms relaxed, in the same magnetic order, the pressure changes by +1.84 and −1.67 GPa, which is a bulk modulus of 87.7 GPa. Each 1% of volume changes a by 0.36% and c by 0.28%.", "The integral of the spin density's size, which is 0.39 μB per atom, changes by −3.53% when squeezed and by +3.33% when stretched, so d ln m/d ln V is 1.71. The net moment changes by −0.037 and +0.029 μB per formula unit."]}, "run_times": {"this_property": ["r²SCAN relaxation in a fixed cell, 7 runs (12 atoms, 8×8×8 k-mesh, spin-polarised): from 19 s (1 step) to 34 s (3 steps) on 16 vCPUs (AMD EPYC), summing to 2.9 min."]}}